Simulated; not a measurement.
{"formula": "Sc2Pd3In", "space_group": "P-3m1", "property": "optical response and colour of a metal", "method": {"name": "r²SCAN", "program": "dft", "known_error": "In our tests on 21 metals, its reflectance near 633 nm missed the measured one by 4 percentage points in the median, but by 19 to 28 in copper, TiN and AuAl₂, and in an earlier test by 38 in VN."}, "notes": ["The spectrum is that of independent particles, without local fields or spin–orbit coupling. The free electrons' damping isn't calculated, but taken as 0.1 eV. The transitions between bands are smeared by 0.1 eV, and their lifetimes, which would smooth peaks and dips, are left out.", "A reflectance is a flat surface's at normal incidence, and the colour is that of its mirror reflection in daylight. They and ε are means over polarisations. The film is free-standing and has that mean ε, and the sunlight is AM1.5G. The sphere is far smaller than the wavelength, and a value for a range is a mean over photon energy. The dip is the lowest clear local minimum from 390 to 750 nm, and its place is only rough.", "The lowest plasmon is taken as the first energy at which ε₁ rises through zero with an ε₂ under 2, or under 5 if that zero is sharp. The strongest peak of energy loss can lie far higher. Over 8 eV ε₁ often grazes zero, so the plasmon can be many eV wide, and another zero could have counted. Its energy hasn't been tested against measurement."], "structure": {"cell": {"a": 4.634, "c": 11.346}, "sites": [["Sc", "1a", 0, 0, 0], ["Sc", "1b", 0, 0, 0.5], ["Sc", "2d", "1/3", "2/3", 0.1738], ["Pd", "2c", 0, 0, 0.246], ["Pd", "2d", "1/3", "2/3", 0.4222], ["Pd", "2d", "1/3", "2/3", 0.9231], ["In", "2d", "1/3", "2/3", 0.6688]], "relaxed_in": "r²SCAN", "starting_structure": "a calculated one from the Alexandria database"}, "values": {"unscreened_plasma_energy_of_free_electrons_eV": 4.38, "polarisation_of_plasmon_and_onset": "none, as they are those of the mean ε", "lowest_plasmon_eV": 11.5, "interband_onset_eV": null, "reflectance_percent": {"450 nm": 30, "550 nm": 33, "633 nm": 54, "650 nm": 59}, "permittivity_at_633_nm": {"ε1": -4.2, "ε2": 5.8}, "dip_in_reflectance": {"wavelength_nm": 450, "reflectance_percent": 30}, "interband_ε2": {"0.5 eV": 92, "0.75 eV": 51, "1 eV": 30, "1.25 eV": 15, "1.5 eV": 9.4, "2 eV": 5.4, "3 eV": 7.9, "5 eV": 12}, "plasmonic_quality_−ε1/ε2_at_633_nm": 0.73, "colour_CIELAB": {"L*": 67, "a*": 13, "b*": 8, "C*": 16}, "sunlight_absorbed_by_an_opaque_piece_percent": 39, "daylight_through_a_10_nm_film_percent": 55, "width_of_hyperbolic_range_eV": 0.0, "absorption_of_a_small_sphere_in_water_um2_per_um3": {"400 to 700 nm": 25, "700 to 1350 nm": 6.0}, "mean_interband_ε2_from_800_to_2500_nm": 35}, "ground_state": {"method": "r²SCAN", "program": "dft", "energy_above_hull_meV_per_atom": 3, "magnetic_order": "none"}, "notes_on_the_results": {"notes": ["The free electrons' plasma energy is 4.38 eV (4.3 across c and 4.5 along c). The mean ε₁ first rises through zero at 2.23 eV, but with an ε₂ of 5.9 that is too damped to count as a plasmon. The lowest zero that is sharp, or has little loss, is the plasmon at 11.50 eV.", "Up to 8 eV, the mean ε₂ of the transitions between bands has a local peak of 12 at 4.8 eV. It is already over 1 at 0.3 eV, the lowest energy that is looked at, so no onset is given. A clear window, in which it stays under 1 just above the plasmon, is looked for only where the plasmon lies under 5 eV.", "At 633 nm, depending on the polarisation, it reflects 52% across c and 58% along c, a contrast of 6 points.", "Between 0.5 and 5 eV, a small sphere of it in water absorbs with its most prominent peak at 2.02 eV, where its cross-section for each volume is 38 μm² per μm³ and ε is −2.7 + 5.6i for the polarisation that absorbs most. The sphere's plasmon needs ε₁ near −3.5 and a small ε₂.", "From 4.74 eV to 4.97 eV, ε₁ is negative for one polarisation and positive for another. But to count as hyperbolic it has to be larger in size than ε₂ in both, and no such range is 0.05 eV wide. Within that stretch it comes nearest at 4.84 eV, where ε is −0.60 + 12i across c and 0.54 + 11i along c."]}, "run_times": {"this_property": ["r²SCAN single point with independent-particle optics (12 atoms, 400 k-points, 204 bands, k·p interpolation between the k-points): 2.4 min on 4 vCPUs (AMD EPYC)."]}}